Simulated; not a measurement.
{"series": "Loss of Me from MMe2(OEt) as a radical, in the gas", "what_changes": "the central atom, M", "about": "These values are gathered from the members' own records, and the series may have further members that aren't given here. A pair of members is compared in the methods that have both. The methods disagree on it if two put it in opposite orders, each by more than any stated margin, and it's otherwise too close to tell if one is within that margin. Signs are counted likewise. A percentage is null where the mean size is within the margin. Agreement between methods doesn't show that they're right.", "quantities": [{"quantity": "the reaction's enthalpy at 298 K, in kJ/mol", "methods_and_checks": ["Single points, in Gaussian bases, on PBE0-D3(BJ) structures, with shared vibrational and spin–orbit terms. CCSD(T) is in a triple-zeta basis, with MP2's correction to quadruple zeta. A member may never have been made. The check that follows covers only the members that are marked as within it. On 36 measured main-group bond enthalpies (nearly all to H, halogens or alkyls, and none of them to Ga or In), ωB97M-V is off by a mean of 10 kJ/mol (3.1%), and passes the marks that were set beforehand."], "members": [{"member": "BMe2(OEt)", "ωB97M-V": 436.2, "PBE0-D3(BJ)": 416.2, "r²SCAN-D4": 396.3, "ωB97M(2)": 432.8, "CCSD(T)": 424.5}, {"member": "AlMe2(OEt)", "ωB97M-V": 356.2, "PBE0-D3(BJ)": 331.6, "r²SCAN-D4": 318.6, "ωB97M(2)": 350.3, "CCSD(T)": 344.3}, {"member": "GaMe2(OEt)", "ωB97M-V": 314.7, "PBE0-D3(BJ)": 303.6, "r²SCAN-D4": 287.5, "ωB97M(2)": 317.8, "CCSD(T)": 317.1}], "agreement": {"margin": 4.0, "all methods": {"on_each_member's_sign": {"agree": 3, "disagree": 0}, "on_each_pair's_order": {"agree": 3, "disagree": 0}}, "PBE0-D3(BJ) against ωB97M-V": {"on_each_member's_sign": {"agree": 3, "disagree": 0}, "on_each_pair's_order": {"agree": 3, "disagree": 0}, "mean_difference": -18.6, "mean_absolute_difference_as_percent_of_the_mean_size": 5.0, "mean_absolute_difference_in_changes_between_members_as_percent_of_their_mean_size": 11.1}, "r²SCAN-D4 against ωB97M-V": {"on_each_member's_sign": {"agree": 3, "disagree": 0}, "on_each_pair's_order": {"agree": 3, "disagree": 0}, "mean_difference": -34.9, "mean_absolute_difference_as_percent_of_the_mean_size": 9.5, "mean_absolute_difference_in_changes_between_members_as_percent_of_their_mean_size": 10.5}, "ωB97M(2) against ωB97M-V": {"on_each_member's_sign": {"agree": 3, "disagree": 0}, "on_each_pair's_order": {"agree": 3, "disagree": 0}, "mean_difference": -2.07, "mean_absolute_difference_as_percent_of_the_mean_size": 1.1, "mean_absolute_difference_in_changes_between_members_as_percent_of_their_mean_size": 7.4}, "CCSD(T) against ωB97M-V": {"on_each_member's_sign": {"agree": 3, "disagree": 0}, "on_each_pair's_order": {"agree": 3, "disagree": 0}, "mean_difference": -7.07, "mean_absolute_difference_as_percent_of_the_mean_size": 2.3, "mean_absolute_difference_in_changes_between_members_as_percent_of_their_mean_size": 11.8}}}, {"quantity": "the length of the bond that breaks, in Å", "methods_and_checks": ["Relaxed in PBE0-D3(BJ), in the DFT code. On 33 measured gas-phase bond lengths, PBE0-D3(BJ) is off by a mean of 0.009 Å (0.5%), and passes the marks that were set beforehand."], "members": [{"member": "BMe2(OEt)", "PBE0-D3(BJ)": 1.576}, {"member": "AlMe2(OEt)", "PBE0-D3(BJ)": 1.952}, {"member": "GaMe2(OEt)", "PBE0-D3(BJ)": 1.953}]}]}